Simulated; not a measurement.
{"fragment": "CH3N", "formula": "CH3N", "face": "ScSi(010)", "about": "Part of a network of reactions for the thermal atomic layer deposition of ScSi on itself. The slab was cut from the crystal at rev-vdW-DF2's lattice (a = 3.975, b = 9.870, c = 3.658 Å), and is 7.6 Å thick, with its lowest 50% of atoms held and Sc and Si outermost. In rev-vdW-DF2 it had the lowest surface energy of 26 endings of 9 low-index faces that aren't polar, each in its smallest cell, at chemical potentials midway between those of the film's equilibria with its two neighbouring solids. In rev-vdW-DF2's tests of this slab with Cl, CO and an adatom, a finer k-mesh than the energies' moved an energy of adsorption by up to 0.01 eV (0.6%), a wider cell (where the site was the same) by 0.007 eV (0.3%), and more held layers by 0.02 eV (1.1%), where the percentages are of those energies' mean size. Its low work function can bring the program's warning of density in the vacuum, but 7.5 Å more vacuum moved the energies of HN(CH₃)₂, CH₃ and Br by at most 0.001 eV (0.1% of their binding).", "method": "Plane-wave PAW DFT. rev-vdW-DF2 made the structures and vibrations, from starts that learned potentials proposed, and r²SCAN+rVV10, optB88-vdW and RPBE are single points on those structures. optB88-vdW is close kin to rev-vdW-DF2, so their agreement shows little, and RPBE has no dispersion, so it binds large fragments too weakly. A star marks what is adsorbed. Each fragment is alone in its cell on a clean face, where a film that grows is crowded and rough. Energies are electronic, with no zero-point energy unless they say so. The slab is Sc32Si32, with its lowest 32 atoms held, in a cell of 1.16 nm² by 25 Å, with a dipole correction. Its k-mesh is 2×2 shifted for structures and 3×3 for energies, which are extrapolated from a Gaussian smearing of 0.2 eV. Each energy had a search for lower electronic states. rev-vdW-DF2's also tested for a magnet, and the other methods have spin only where it found one. Free molecules and solids were relaxed in rev-vdW-DF2 too, in cells and meshes of their own, and each method has one cutoff for them and the slab. Atoms count as bonded within 1.22 times the sum of their covalent radii plus 0.1 Å, and hollows of different stacking aren't told apart. Wavenumbers are with the slab held still, so by the reduced mass the stretch of a bond to one of its atoms is too low, by up to about half where that atom is much the lighter.", "search": "The learned potential PET-MAD relaxed 40 starts, which were made by docking it at random sites. It then tried 16 changes to the lowest. Another learned potential relaxed 96 more starts. DFT relaxed 5 of the proposed structures.", "known_errors": ["Against 9 binding energies of H, O and small molecules on Ru, Rh and Ir, derived from measurements, the mean absolute error was 0.33 eV (29% of the mean size) in rev-vdW-DF2, 0.49 (43%) in r²SCAN+rVV10, 0.33 (29%) in optB88-vdW and 0.29 (25%) in RPBE. In rev-vdW-DF2, all of them were too strong. RPBE's error is mostly that of NH₃ and two alkanes, which it binds too weakly or not at all. In rev-vdW-DF2, 7 differences between them of over 0.2 eV (0.61 on average) were 25% off, and 100% had the right sign. So rev-vdW-DF2 missed our pass mark (0.2 eV and 25%, with differences under 50% off and 85% right in sign). Trends between faces are barely tested. No measured case had a halogen, a precursor or a large ligand, or was on Mo or a compound.", "A random 75 early fragments were searched again, about three times as hard and from another seed. In rev-vdW-DF2 that found a state over 0.1 eV lower (3% of a mean formation energy) in 6 of them, by at most 0.8 eV. The larger ones among them had had about 50 to 65 starts on PET-MAD, where later ones have 112."], "formation_energy_eV": {"reaction": "CH4(g) + NH3(g) → CH3N* + 2 H2(g)", "rev-vdW-DF2": 0.49, "r²SCAN+rVV10": 0.67, "optB88-vdW": 0.37, "RPBE": 1.3, "range": "0.93 eV, 131% of their mean size (0.30 eV without RPBE)", "signs": "agree"}, "in_rev-vdW-DF2": {"bonded": "C to 1 Sc; H to 1 Sc; N to 2 Sc and 1 Si", "bonds_to_the_slab_Å": {"C1–Sc(s)": [2.67], "H2–Sc(s)": [2.28], "N5–Si(s)": [1.91], "N5–Sc(s)": [2.13, 2.2]}, "own_bonds_Å": {"C1–H2": 1.14, "C1–H3": 1.1, "C1–H4": 1.11, "C1–N5": 1.44}, "bader_charge_e": -1.34, "bader_charges_e": {"C1": 0.33, "H2": -0.1, "H3": 0.01, "H4": -0.01, "N5": -1.56}, "work_function_eV": {"clean": 2.93, "with_it": 2.88}, "d_band_centre_of_the_bonded_atoms_when_clean_eV": 1.38, "largest_move_of_a_slab_atom_Å": 0.16, "wavenumbers_cm-1": "122 155 210 298 327 349 1047 1055 1111 1376 1390 1481 2528 2821 2941", "poses_and_their_eV_above_it_on_the_structures_mesh": [["C to 1 Sc; H to 1 Sc; N to 2 Sc and 1 Si", 0.0], ["N to 2 Sc and 1 Si", 0.02], ["C to 1 Sc; H to 1 Sc; N to 2 Sc", 0.04]], "structure_Å": "C1 0.00 0.00 2.30; H2 0.65 -0.94 2.30; H3 -0.73 -0.18 3.11; H4 0.70 0.81 2.61; N5 -0.64 0.26 1.03; Sc(s) 0.37 -1.45 0.09; Si(s) 0.32 1.24 -0.30; Sc(s) -2.37 1.07 0.09"}, "run_times": ["a search for a fragment's poses with the learned potential PET-MAD (69 atoms): 176 s on 16 vCPUs (AMD EPYC).", "relaxations with a learned potential, and not DFT (69 atoms): 15 s on one shared H100.", "rev-vdW-DF2 relaxation of a slab, 6 runs (64 to 69 atoms): 62 to 215 s each on 16 vCPUs (AMD EPYC, Intel Xeon).", "rev-vdW-DF2 single point on a slab, with a search for lower electronic states, 4 runs (64 to 69 atoms): 26 to 846 s each on 16 vCPUs (AMD EPYC, Intel Xeon).", "r²SCAN+rVV10 single point on a slab, with a search for lower electronic states, 2 runs (64 to 69 atoms): 99 to 118 s each on 16 vCPUs (AMD EPYC, Intel Xeon).", "optB88-vdW single point on a slab, with a search for lower electronic states, 2 runs (64 to 69 atoms): 34 to 35 s each on 16 vCPUs (AMD EPYC).", "RPBE single point on a slab, with a search for lower electronic states, 2 runs (64 to 69 atoms): 48 to 60 s each on 16 vCPUs (Intel Xeon).", "rev-vdW-DF2 force constants of an adsorbate by finite differences in the DFT code (69 atoms): 403 s on 16 vCPUs (AMD EPYC)."]}